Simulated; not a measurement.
{"formula": "Y2SiSe", "space_group": "I4_1/amd", "property": "band gap", "method": {"name": "HSE06, without phonons or spin–orbit coupling", "program": "dft", "known_error": "In our tests HSE06 closed several narrow gaps, of up to 0.3 eV, and an optical one of 0.75 eV. A zero can also be false where the real crystal has a lower symmetry."}, "notes": ["The calculation keeps the crystal's symmetry, so it could miss a gap that needs orbitals or charges to order, or atoms to pair."], "structure": {"origin_choice": 2, "cell": {"a": 5.81, "c": 11.712}, "sites": [["Y", "8e", 0, 0.25, 0.1197], ["Si", "4a", 0, 0.75, 0.125], ["Se", "4b", 0, 0.25, 0.375]], "relaxed_in": "r²SCAN", "starting_structure": "a calculated one from the Alexandria database"}, "values": {"band_gap_eV": 0.0}, "ground_state": {"method": "r²SCAN", "program": "dft", "energy_above_hull_meV_per_atom": 12, "band_gap_eV": 0.0, "magnetic_order": "none"}, "notes_on_the_results": {"notes": ["The valence and conduction bands overlap, by at least 0.46 eV."]}, "run_times": {"this_property": ["HSE06 single point with band energies (8 atoms, 75 k-points, bands at 8 k-points): 18 s on 16 vCPUs (AMD EPYC)."]}}